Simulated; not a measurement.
{"formula": "C6H16AuBF4N4", "space_group": "C2/c", "property": "Mössbauer parameters", "of": {"nucleus": "197Au"}, "method": {"name": "r²SCAN+rVV10", "program": "dft", "known_error": "Those of linear gold(I) were 11 to 38% too small, and those of square-planar gold(III) up to 1.9 mm/s off, most of all where the measured one is near zero."}, "notes": ["Spin–orbit coupling is left out, which can move the gradients at and beside Au. In our tests it moved some heavy elements' by next to nothing, and Bi's in Bi₂Se₃ by over half.", "The line was fitted to shifts from −1.47 to +2.45 mm/s, so one outside that range may be further off.", "The remaining notes are on the crystal's structure and ground state.", "In a crystal of molecules, the gap in r²SCAN+rVV10 was typically 35 to 45% narrower than by G₀W₀ in our tests.", "With spin–orbit coupling a gap in r²SCAN+rVV10 is usually too narrow, so it needn't be nearer the real one than the gap without."], "values": {"sites": {"Au": {"isomer_shift_mm_per_s": null, "quadrupole_splitting_mm_per_s": -10.28, "Vzz_1e21_V_per_m2": -96.8, "asymmetry": 0.07, "Vzz_axis": "towards a neighbouring C"}}}, "structure": {"cell": {"a": 11.79, "b": 14.308, "c": 6.654, "beta": 94.48}, "sites": [["N", "8f", 0.221, 0.0701, 0.1803], ["N", "8f", 0.2303, 0.9117, 0.1905], ["H", "8f", 0.0966, 0.1625, 0.0511], ["H", "8f", 0.0997, 0.4479, 0.2232], ["H", "8f", 0.12, 0.3385, 0.3437], ["H", "8f", 0.122, 0.1704, 0.3176], ["H", "8f", 0.134, 0.4418, 0.4877], ["H", "8f", 0.188, 0.1494, 0.6974], ["H", "8f", 0.1962, 0.4268, 0.8513], ["H", "8f", 0.2245, 0.2139, 0.1591], ["Au", "4e", 0, 0.9856, 0.25], ["B", "4e", 0, 0.6949, 0.25], ["C", "8f", 0.1495, 0.4103, 0.3427], ["C", "8f", 0.162, 0.1592, 0.1769], ["C", "8f", 0.1682, 0.011, 0.7006], ["F", "8f", 0.0571, 0.3617, 0.8974], ["F", "8f", 0.0792, 0.2489, 0.6596]], "relaxed_in": "r²SCAN+rVV10", "starting_structure": "a measured one from the Crystallography Open Database"}, "ground_state": {"method": "r²SCAN+rVV10", "program": "dft", "energy_above_hull_meV_per_atom": 152, "magnetic_order": "none"}, "notes_on_the_results": {"notes": ["The parameters are for atoms at rest. Velocities are for the γ ray of 77.3 keV. The splitting has the sign of eQVzz, for the ground level's tabulated quadrupole moment Q of +547 mb (Stone, IAEA, INDC(NDS)-0833, 2021).", "At Au the isomer shift comes out as +5.56 mm/s.", "By Löwdin's projections in the DFT code, Au's d orbitals hold 9.54 electrons, and dxy + dx²−y² − (dxz + dyz)/2 − dz² is +0.36, with z along the axis of Vzz. These counts move charge from anions to cations, so they compare only between sites with like neighbours, and to about 0.03 electron. A positive imbalance makes Vzz more positive, but uneven p orbitals, which aren't counted, often outweigh it.", "The isomer shift is against a source in Pt, from the density at the nucleus by a straight line that is fitted to the measured shifts of 12 sites. It misses those by nearly a fifth of their range, so the shift isn't given as a value.", "The remaining notes are on the crystal's structure and ground state.", "Its volume ends 6% smaller than in the measured structure from which it began. The calculation leaves out thermal and zero-point expansion."]}, "run_times": {"this_property": ["r²SCAN+rVV10 single point with electric field gradients (64 atoms, 80 k-points): 1.8 min on 4 vCPUs (Intel Xeon).", "r²SCAN+rVV10 single point (64 atoms, 80 k-points): 58 s on 16 vCPUs (Intel Xeon).", "Together these used 23 vCPU-minutes."]}}